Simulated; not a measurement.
{"formula": "K3B6O10Br", "space_group": "R3m", "property": "point defect", "of": {"defect": "O on Br's site"}, "method": {"name": "r²SCAN supercell at one k-point, searched from several starting structures in PBEsol, corrected for its size, and set against HSE06's band edges", "program": "VASP 6.6.1, with our DFT code for the band edges and the permittivity, and pydefect 0.10.1 for the correction"}, "notes": ["Charges from +1 to −1 were calculated, in a supercell of 80 atoms whose images lie 10.1 Å apart. There, at one mean-value k-point, away from Γ, VASP relaxed eight defect structures with PBEsol, and then, with r²SCAN, the best at each charge that the defect held. A relaxation stops, often at its first step in the second functional, once it is predicted to gain under 4 meV more in the first or 8 meV in the second, and that gain is counted. One that runs out of steps may have up to 50 meV left. The size correction (after Kumagai and Oba) uses a static permittivity of 4.9 to 5.1 by axis.", "Only the nearest neighbours are listed, so longer bonds may be left out.", "The remaining notes are on the crystal's structure and ground state.", "The gap in r²SCAN is typically 20 to 30% too narrow, by our tests."], "caution": "Some of these results are doubtful; see the notes after them.", "values": {"stable_charges": null, "transition_levels": null, "formation_energy_with_fermi_level_at_valence_band_top_eV": null, "formation_energy_with_fermi_level_in_mid_gap_eV": null}, "structure": {"cell": {"a": 10.114, "c": 8.859}, "sites": [["K", "9b", 0.1527, 0.8473, 0], ["B", "9b", 0.1501, 0.8499, 0.5538], ["B", "9b", 0.2461, 0.7539, 0.3359], ["O", "3a", 0, 0, 0.6624], ["O", "9b", 0.2222, 0.7778, 0.4928], ["O", "18c", 0.1002, 0.4328, 0.2572], ["Br", "3a", 0, 0, 0.2205]], "relaxed_in": "r²SCAN", "starting_structure": "a measured one from the Crystallography Open Database"}, "ground_state": {"method": "r²SCAN", "program": "our DFT code", "energy_above_hull_meV_per_atom": 0, "magnetic_order": "none"}, "notes_on_the_results": {"notes": ["The band edges are HSE06's, by our DFT code, 6.7 eV apart. Aligned by the mean electrostatic potential, HSE06's valence-band top lies 0.49 eV below r²SCAN's, and its conduction-band bottom 0.23 eV above r²SCAN's, whose gap is 5.93 eV with the supercell's settings. Unless it is said below, a deep level stays put while those edges move, so its depth changes by that edge's shift.", "The defect's levels aren't settled, since at a charge of +1 a run didn't finish or didn't settle.", "The study goes on without counting those runs of the defect, so none of the numbers below is settled. That leaves no calculated state at a charge of +1, though one there may be stable. It may lie far lower, so any formation energy below may be far too high, and any charge beyond those that were calculated is a guess. As the Fermi level rises through the gap, the defect's charge goes from 0 to −1. (0/−1) lies 3.97 eV above the valence-band top and 2.69 eV below the conduction-band bottom. A missing state could only deepen the acceptor level.", "At a charge of −1, it has 6 K at 2.76 to 2.83 Å and 9 O at 3.80 to 4.03 Å, where Br had 6 K at 3.32 Å, 10 O at 3.91 to 4.00 Å and 3 B at 3.95 Å (of which 3 B are now 4.20 Å away and 1 O is now 4.19 Å away), and lies 0.3 Å off the site. At a charge of 0, with one unpaired electron and 99% of the atoms' spin on one O, it has 6 K at 2.86 to 3.41 Å and 9 O at 3.59 to 4.08 Å, where Br had 6 K at 3.32 Å, 10 O at 3.91 to 4.00 Å and 3 B at 3.95 Å (of which 3 B are now 4.31 to 4.34 Å away and 1 O is now 4.36 Å away), and lies 0.5 Å off the site.", "Formation energy, not settled: 2.48 eV with the Fermi level in mid-gap (2.48 eV at the valence-band top and −0.20 eV at the conduction-band bottom), under the conditions of growth that favour the defect most, with chemical potentials, counted from the elements at 0 K, of −1.10 eV for O and −1.24 eV for Br, in equilibrium with O₂ gas at 1000 K and 1 bar and solid K₂B₄O₇ from the Materials Project. Under the conditions that favour it least, it costs 2.33 eV more. Where the energy is below zero, the defect would form until it had moved the Fermi level.", "At a charge of −1 the defect can capture a hole from the valence-band top, which frees 3.97 eV. Its luminescence isn't settled, since its levels aren't, so these numbers are only for information. The atoms then move, by 5.7 amu^½ Å in mass-weighted distance, and give 1.07 eV to phonons, so the emission peaks at 2.89 eV. Of that relaxation, 0.41 eV is the correction for the cell's size, mostly for the ions' polarisation beyond it. The motion and its forces are only those within the cell. By the forces that set off that motion, the phonons' mean energy is 35 meV, and so the Huang–Rhys factor is 31. That makes the band 0.45 eV wide at half its height in the cold, and 0.59 eV at 300 K. The two states' parabolas cross 1.9 eV up, which is the classical barrier to capture without light. Any error in HSE06's gap passes into these energies.", "At a charge of +1 at least one starting structure didn't settle, or rearranged the whole cell, and is left out."], "on_the_method": {"known_error": "This sort of defect wasn't checked systematically, but donors' levels deeper than 0.1 eV were 0.4 eV from measured ones on average, and anion vacancies' 0.6 eV; formation energies were 0.5 eV off for Schottky and Frenkel pairs, nearly all in halides, and a like calculation of neutral oxygen vacancies was 0.8 eV off."}}, "run_times": {"this_property": ["Our DFT code, r²SCAN single point (20 atoms, 54 k-points): 11 s on 4 vCPUs (AMD EPYC).", "Our DFT code, HSE06 single point (20 atoms, 3×3×3 k-mesh): 18 s on 16 vCPUs (Intel Xeon).", "Our DFT code, r²SCAN single point with band energies (20 atoms, 100 k-points, bands at 4 k-points): 15 s on 4 vCPUs (Intel Xeon).", "Our DFT code, r²SCAN DFPT Γ-point phonons, permittivity and Born charges with their ground state (20 atoms, 54 k-points, further k-points of its own for the field's response): 35 s on 16 vCPUs (AMD EPYC).", "pydefect, finite-size charge corrections, 5 runs: 2 to 4 s each on 4 vCPUs, summing to 13 s.", "Its runs, timed or not, include those on the perfect crystal, and any on an element, but not those behind its hull of competing phases."]}}